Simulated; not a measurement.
{"material": "amorphous In₁₈Te₇₀Se₁₂", "nominal_atomic_percent": {"In": 18.0, "Se": 12.0, "Te": 70.0}, "how_its_cells_were_made": "A learned potential (a NEP) cooled 6 melts of about 100 atoms (starting temperature 1200 K) at 0.7 K/ps, under 0.3 GPa, and another, PET-MAD, annealed them. VASP, in r²SCAN+rVV10 without spin, then relaxed each glass's atoms and volume at 0 K. The melts were cooled under a load, which was chosen to bring six trial glasses near their measured densities. So fast a quench leaves more disorder than a real glass has, and the composition may really crystallise or unmix.", "cell": "Number 2 of 6. One cell's values scatter about the glass's.", "atoms_in_the_cell": {"In": 18, "Se": 12, "Te": 70}, "structure": {"method": "A learned potential's quench, last relaxed in r²SCAN+rVV10 by our DFT code.", "cubic_cell_side_angstrom": 14.946, "positions_angstrom": {"In": [[9.79, 7.94, 11.06], [2.92, 7.37, 7.5], [0.24, 4.74, 8.84], [11.25, 14.93, 3.22], [4.07, 3.57, 8.39], [14.32, 8.29, 7.98], [2.66, 12.9, 12.19], [13.25, 9.1, 0.07], [1.59, 0.84, 9.21], [6.87, 4.99, 11.73], [8.27, 0.92, 0.09], [9.65, 10.95, 14.69], [13.97, 12.86, 0.28], [6.36, 14.88, 9.4], [4.25, 1.95, 12.03], [14.52, 6.1, 5.11], [4.98, 3.84, 3.45], [12.69, 10.75, 11.44]], "Se": [[11.87, 11.06, 1.2], [2.18, 4.87, 6.9], [13.21, 5.91, 7.38], [8.23, 8.77, 9.05], [5.97, 2.63, 10.1], [14.47, 10.83, 13.37], [2.2, 3.23, 10.33], [10.13, 13.95, 14.9], [3.4, 1.17, 7.22], [3.83, 14.49, 10.39], [10.1, 2.3, 3.63], [1.22, 7.19, 9.64]], "Te": [[3.78, 7.8, 3.44], [11.0, 6.14, 2.67], [7.3, 14.9, 2.64], [5.1, 6.32, 9.85], [9.12, 7.95, 0.24], [12.87, 14.18, 5.54], [3.79, 14.48, 3.92], [8.21, 12.14, 5.77], [2.44, 5.06, 3.18], [7.27, 12.1, 8.68], [7.18, 5.4, 2.64], [13.62, 0.59, 1.67], [0.5, 11.57, 2.58], [4.82, 9.56, 11.35], [3.04, 5.82, 12.61], [3.78, 12.34, 5.9], [8.28, 14.75, 11.44], [12.63, 8.11, 10.47], [5.18, 12.82, 1.91], [5.49, 7.07, 1.29], [4.02, 10.01, 8.02], [10.69, 3.59, 12.8], [14.33, 4.43, 0.4], [12.53, 11.47, 4.96], [5.55, 6.93, 5.74], [2.74, 7.98, 14.4], [1.5, 10.95, 8.91], [13.1, 1.93, 14.21], [0.47, 7.69, 1.24], [5.98, 4.03, 6.17], [2.77, 11.11, 1.09], [14.32, 5.91, 12.91], [7.41, 6.55, 8.14], [6.65, 0.7, 6.67], [2.08, 13.96, 14.73], [9.69, 13.3, 9.08], [8.71, 3.65, 14.84], [7.79, 9.27, 3.22], [9.3, 14.83, 6.59], [1.61, 2.18, 5.47], [7.53, 7.8, 12.9], [2.05, 3.26, 0.84], [5.51, 9.96, 4.62], [9.47, 4.94, 10.6], [14.32, 1.93, 7.65], [11.81, 2.95, 5.4], [12.07, 14.16, 13.19], [9.95, 2.36, 8.14], [5.09, 4.26, 13.8], [4.75, 1.8, 1.62], [11.61, 7.01, 14.04], [13.65, 12.48, 9.41], [13.41, 3.9, 11.17], [9.53, 8.93, 5.35], [12.1, 1.38, 9.53], [0.91, 14.52, 4.23], [1.71, 1.5, 13.35], [6.15, 0.1, 13.39], [2.16, 10.11, 11.88], [12.25, 10.25, 7.45], [0.08, 14.27, 11.21], [9.96, 6.2, 5.28], [1.2, 12.97, 6.85], [13.04, 7.86, 3.36], [6.71, 11.03, 0.04], [5.69, 11.98, 12.52], [1.07, 8.5, 5.57], [9.93, 10.89, 11.86], [14.18, 3.58, 3.89], [9.27, 12.85, 3.14]]}}, "density": {"method": "The volume that VASP's r²SCAN+rVV10 gave after the learned potential's quench.", "known_error": "It was about 4% under the measured density in 32 chalcogenide glasses and films.", "g_per_cm3": 5.94}, "thermal_conductivity": {"method": "Calculated by the harmonic theory of Allen and Feldman, in r²SCAN+rVV10 without spin, by our plane-wave PAW DFT code. That relaxed the cell's atoms again at its volume, to 0.003 eV/Å, and found its force constants by perturbation theory, at 300 eV and Γ. They were interpolated to 4×4×4 wavevectors. The long-ranged forces of the Born charges are left out in this cell, where the filled and empty levels at that k-point, which may be a defect's, lie within 0.5 eV, and the levels there are smeared by 0.05 eV. A mode's diffusivity sums its couplings to the others by the heat flux, and we gave that sum's delta function a Gaussian's standard deviation of 0.29 meV, which is four spacings of the lower half of the modes. The modes have Bose–Einstein statistics, and the structure is frozen at every temperature. Anharmonicity, the long free paths of sound waves, any electrons' heat and a film's interfaces are left out.", "known_error": "It usually reads low, and it failed its check on changes. For about 35 chalcogenide glasses and films at room temperature, it gave a median of about 0.75 of the measured value, and 0.6 to 1.15 for eight in ten. Most bulk selenides read about 0.7, as did Ge₂Sb₂Te₅, the best-measured film, while one laboratory's films and two Te-rich glasses mostly read high. It followed the changes among bulk Ge–Ga–Se glasses, but among like tellurides it did worse than assuming none. Other temperatures are unchecked, and many such glasses soften or crystallise below 600 K.", "at_300_k_w_per_m_k": 0.159, "along_x_y_and_z_at_300_k_w_per_m_k": [0.155, 0.162, 0.159], "by_temperature_w_per_m_k": {"100 K": 0.148, "150 K": 0.155, "200 K": 0.157, "250 K": 0.158, "300 K": 0.159, "400 K": 0.159, "500 K": 0.16, "600 K": 0.16}}, "run_times": ["r²SCAN+rVV10 relaxation, perturbation theory and Allen–Feldman sums in our DFT code (100 atoms): 3,718 s on 16 vCPUs (AMD EPYC)."]}